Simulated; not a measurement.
{"formula": "Zr2TeSe2", "space_group": "C2/c", "property": "band gap", "method": {"name": "HSE06, without phonons or spin–orbit coupling", "program": "dft", "known_error": "In our tests HSE06 closed several narrow gaps, of up to 0.3 eV, and an optical one of 0.75 eV. A zero can also be false where the real crystal has a lower symmetry."}, "notes": ["The calculation keeps the crystal's symmetry, so it could miss a gap that needs orbitals or charges to order, or atoms to pair."], "values": {"band_gap_eV": 0.0, "band_gap_with_spin_orbit_eV": null}, "structure": {"cell": {"a": 6.787, "b": 11.606, "c": 6.767, "beta": 111.28}, "sites": [["Zr", "8f", 0.2282, 0.0856, 0.5018], ["Te", "4e", 0, 0.5989, 0.25], ["Se", "4e", 0, 0.2537, 0.25], ["Se", "4e", 0, 0.9096, 0.25]], "relaxed_in": "r²SCAN", "starting_structure": "a calculated one from the Alexandria database"}, "ground_state": {"method": "r²SCAN", "program": "dft", "energy_above_hull_meV_per_atom": 86, "band_gap_eV": 0.0, "band_gap_with_spin_orbit_eV": 0.0, "magnetic_order": "none"}, "notes_on_the_results": {"notes": ["HSE06 with spin–orbit coupling wasn't run, since so plain a metal would have no gap with it either."]}, "run_times": {"this_property": ["HSE06 single point with band energies (10 atoms, 63 k-points, bands at 13 k-points): 20 s on 16 vCPUs (AMD EPYC)."]}}